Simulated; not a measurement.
{"formula": "ZrV4Mo", "space_group": "F-43m", "property": "magnetic ground state among collinear orders", "method": {"name": "r²SCAN", "program": "dft", "known_error": "On metals of V to Ni other than oxides and halides in our tests, it told rightly whether a magnet has a net moment or is an antiferromagnet in 82 of 96, made strong magnets' net moments 14% too large on average, and gave moments to 13 of 22 that have no magnetic order. Its competing phases and elements may have used any of our builds. Put on one zero, their energies agreed within 0.13 meV per atom in nine of ten, but about one magnetic run in fifty ended in another state."}, "notes": ["The moments are spins alone, and a site's is that within a sphere whose radius is about 0.4 of its atom's shortest bond.", "This is the lowest state found from seven collinear starts."], "caution": "Some of these results are doubtful; see the notes after them.", "structure": {"cell": {"a": 7.152}, "sites": [["Zr", "4a", 0, 0, 0], ["V", "16e", 0.6253, 0.6253, 0.6253], ["Mo", "4c", 0.25, 0.25, 0.25]], "relaxed_in": "r²SCAN", "starting_structure": "a calculated one from the Alexandria database"}, "values": {"magnetic_order": "ferromagnetic", "kind_of_order_is_decided_in_this_method": false, "net_moment_μB_per_formula_unit": 0.28, "magnetisation_T": 0.035, "site_moments_μB": {"V": 0.04, "Mo": -0.03}, "spin_polarisation_at_fermi_level_percent": -7}, "ground_state": {"method": "r²SCAN", "program": "dft", "energy_above_hull_meV_per_atom": 86}, "notes_on_the_results": {"notes": ["Its moments are too faint for the states to be ranked, so the kind of order isn't decided.", "The polarisation is averaged over about 0.1 eV, and is negative since it favours the minority spin.", "DFT often gives a metal weak moments that the real one lacks, so this one's may not be real."]}}